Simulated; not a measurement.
{"formula": "AgAs3O8", "space_group": "C2/m", "property": "orbital make-up of the electronic states", "method": {"name": "r²SCAN, with Löwdin's projections of the states", "program": "our DFT code", "known_error": "In our tests on 61 crystals, our DFT code and VASP agreed within 0.05 eV on a centre and 1 point on a share nine times in ten, but another choice of orbitals often changes a share by 10 to 60% of itself, and typically moves a centre by 0.1 eV, or by 0.3 for an early metal's d and 0.7 for a metal's p."}, "notes": ["Our DFT code projects the states on free atoms' orbitals, made orthogonal by Löwdin's method, and our own script averages over energy, so counts and shares are approximate.", "A shell's centre is the mean energy of the middle 80% of its filled states, over all its element's atoms, and its marks are the means around their 10% and 90% points. Its count includes its share of the bonds, so a formally empty shell has one too.", "Energies are from the valence-band top, and states are counted down to −12 eV, or −17 for As 4s. A shell may have gaps between its marks, so its centre is a mean and needn't be a level. Weight in a distant band can pull a mark far out, and the centre too.", "The shares of the highest filled and the lowest empty state are means over any states that are degenerate with them. Those within 0.3 eV can differ, since a flatter band nearby can outweigh that state.", "The rest of the states lies in shells that aren't named, such as most elements' outer s, or in no orbital, as between the atoms. Most metals' empty p shells aren't projected on, so their neighbours' counts and shares take in part of that weight.", "The remaining notes are on the crystal's structure and ground state.", "r²SCAN puts Cu's and Ag's filled d levels too high, so such a compound's gap is typically 0.8 to 1.5 eV too narrow, and can close."], "caution": "Some of these results are doubtful; see the notes after them.", "structure": {"cell": {"a": 7.931, "b": 5.252, "c": 7.601, "beta": 88.77}, "sites": [["Ag", "2a", 0, 0, 0], ["As", "2c", 0, 0, 0.5], ["As", "4i", 0.3499, 0, 0.7033], ["O", "4i", 0.2261, 0, 0.5208], ["O", "4i", 0.2708, 0, 0.9022], ["O", "8j", 0.0173, 0.2414, 0.3249]], "relaxed_in": "r²SCAN", "starting_structure": "a calculated one from the Open Quantum Materials Database"}, "values": {"filled_shells": {"Ag 4d": {"electrons_per_atom": 9.9, "centre_eV": -1.13, "lower_mark_eV": -2.8, "upper_mark_eV": -0.3}, "As 4s": {"electrons_per_atom": 0.6, "centre_eV": -11.03, "lower_mark_eV": -13.5, "upper_mark_eV": -6.2}, "As 4p": {"electrons_per_atom": 1.2, "centre_eV": -6.95, "lower_mark_eV": -10.0, "upper_mark_eV": -3.6}, "O 2p": {"electrons_per_atom": 4.8, "centre_eV": -4.11, "lower_mark_eV": -8.1, "upper_mark_eV": -2.0}}, "shares_within_0.3_eV_of_the_valence_band_top_percent": {"Ag 4d": 68, "O 2p": 23, "As 4p": 2, "As 4s": 1, "the rest": 7}, "shares_within_0.3_eV_of_the_conduction_band_bottom_percent": {"As 4s": 35, "O 2p": 29, "As 4p": 3, "the rest": 32}, "shares_of_the_highest_filled_state_percent": {"Ag 4d": 69, "O 2p": 23, "As 4p": 2, "the rest": 5}, "shares_of_the_lowest_empty_state_percent": {"As 4s": 35, "O 2p": 26, "As 4p": 3, "the rest": 36}}, "ground_state": {"method": "r²SCAN", "program": "our DFT code", "energy_above_hull_meV_per_atom": 39, "magnetic_order": "none"}, "notes_on_the_results": {"notes": ["What a shell has below the lowest energy that is counted, as in the 2s bands of N, O and F, is left out, so its count can be short. That limit may run through a band here, so the marks and centres of As 4p may depend on it."]}, "run_times": {"this_property": ["Our DFT code, r²SCAN single point with density of states (12 atoms, 144 k-points, 1,352-point k-mesh for the density of states): 21 s on 16 vCPUs (AMD EPYC)."]}}